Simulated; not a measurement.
{"formula": "FeTi(PO4)2", "space_group": "P1", "property": "orbital make-up of the electronic states", "method": {"name": "r²SCAN+U (U = 2.5 eV on Fe and 1.4 eV on Ti), with Löwdin's projections of the states", "program": "our DFT code", "known_error": "In our tests on eleven compounds of Cr to Ni, VASP's U, which acts on other orbitals than our DFT code's, gave the d states 1 to 9 points more of the valence edge, in one made the lowest empty state another band's, and moved the d states' centre up by up to 0.4 eV and the anion's p down by up to 0.6 in the five where those were compared, while another choice of orbitals often changes a share by 10 to 60% of itself."}, "notes": ["Our DFT code projects the states on free atoms' orbitals, made orthogonal by Löwdin's method, and our own script averages over energy, so counts and shares are approximate.", "A shell's centre is the mean energy of the middle 80% of its filled states, over all its element's atoms, and its marks are the means around their 10% and 90% points. Its count includes its share of the bonds, so a formally empty shell has one too.", "What a shell has below the lowest energy that is counted, as in the 2s bands of N, O and F, is left out, so its count can be short.", "Energies are from the valence-band top, and states are counted down to −12 eV. A shell may have gaps between its marks, so its centre is a mean and needn't be a level. Weight in a distant band can pull a mark far out, and the centre too.", "The U lowers the filled states of the shell that it acts on and raises the empty ones, so these figures depend on its size.", "The shares of the highest filled and the lowest empty state are means over any states that are degenerate with them. Those within 0.3 eV can differ, since a flatter band nearby can outweigh that state.", "The rest of the states lies in shells that aren't named, such as most elements' outer s, or in no orbital, as between the atoms. Most metals' empty p shells aren't projected on, so their neighbours' counts and shares take in part of that weight.", "The remaining notes are on the crystal's structure and ground state.", "In our tests on oxides, the gap in r²SCAN with a U missed measured ones by 0.5 eV on average, and was about as often too wide as too narrow.", "r²SCAN+U can choose the wrong magnetic order, or give one to a crystal that really has none.", "With a U, an order of the d orbitals can distort a crystal far more than it really does."], "caution": "The crystal's structure or ground state is in some doubt; see the notes after the results.", "structure": {"cell": {"a": 8.417, "b": 8.503, "c": 8.504, "alpha": 60.89, "beta": 61.22, "gamma": 61.18}, "sites": [["Fe", "1a", 0, 0, 0], ["Fe", "1a", 0.1384, 0.1376, 0.141], ["Fe", "1a", 0.4967, 0.4968, 0.497], ["Ti", "1a", 0.3497, 0.3487, 0.3492], ["Ti", "1a", 0.6394, 0.6409, 0.6428], ["Ti", "1a", 0.8539, 0.8535, 0.8535], ["P", "1a", 0.0409, 0.7401, 0.459], ["P", "1a", 0.2412, 0.5411, 0.9489], ["P", "1a", 0.455, 0.04, 0.7404], ["P", "1a", 0.5419, 0.9485, 0.2426], ["P", "1a", 0.7401, 0.456, 0.0422], ["P", "1a", 0.9451, 0.2434, 0.5411], ["O", "1a", 0.0373, 0.8978, 0.2709], ["O", "1a", 0.0811, 0.7373, 0.941], ["O", "1a", 0.1118, 0.309, 0.4912], ["O", "1a", 0.1818, 0.3898, 0.9739], ["O", "1a", 0.239, 0.5818, 0.4427], ["O", "1a", 0.2631, 0.0394, 0.8955], ["O", "1a", 0.3059, 0.4916, 0.1149], ["O", "1a", 0.3911, 0.9713, 0.1819], ["O", "1a", 0.4021, 0.5736, 0.7535], ["O", "1a", 0.4405, 0.2347, 0.5798], ["O", "1a", 0.4893, 0.1152, 0.3063], ["O", "1a", 0.5188, 0.8849, 0.6592], ["O", "1a", 0.5711, 0.7548, 0.4057], ["O", "1a", 0.5798, 0.4393, 0.2375], ["O", "1a", 0.6157, 0.9985, 0.8077], ["O", "1a", 0.658, 0.5162, 0.8872], ["O", "1a", 0.7393, 0.9426, 0.0831], ["O", "1a", 0.7481, 0.4047, 0.5715], ["O", "1a", 0.8031, 0.6196, 0.999], ["O", "1a", 0.8872, 0.6544, 0.5219], ["O", "1a", 0.8969, 0.2665, 0.0446], ["O", "1a", 0.9399, 0.0824, 0.7365], ["O", "1a", 0.9692, 0.185, 0.3904], ["O", "1a", 0.9976, 0.8044, 0.6209]], "relaxed_in": "r²SCAN+U (U = 2.5 eV on Fe and 1.4 eV on Ti)", "starting_structure": "a calculated one from the Materials Project"}, "values": {"filled_shells": {"Fe 3d": {"electrons_per_atom": 6.1, "centre_eV": -4.43, "lower_mark_eV": -7.3, "upper_mark_eV": -1.4}, "Ti 3d": {"electrons_per_atom": 1.9, "centre_eV": -6.62, "lower_mark_eV": -9.9, "upper_mark_eV": -3.8}, "P 3p": {"electrons_per_atom": 1.0, "centre_eV": -7.83, "lower_mark_eV": -9.1, "upper_mark_eV": -4.8}, "O 2p": {"electrons_per_atom": 5.0, "centre_eV": -5.61, "lower_mark_eV": -9.2, "upper_mark_eV": -3.1}}, "shares_within_0.3_eV_of_the_valence_band_top_percent": {"Fe 3d": 88, "Ti 3d": 5, "O 2p": 4, "P 3p": 1, "the rest": 2}, "shares_within_0.3_eV_of_the_conduction_band_bottom_percent": {"Ti 3d": 82, "O 2p": 11, "P 3p": 2, "Fe 3d": 1, "the rest": 4}, "shares_of_the_highest_filled_state_percent": {"Fe 3d": 88, "Ti 3d": 5, "O 2p": 4, "P 3p": 1, "the rest": 2}, "shares_of_the_lowest_empty_state_percent": {"Ti 3d": 82, "O 2p": 8, "Fe 3d": 4, "P 3p": 1, "the rest": 5}}, "ground_state": {"method": "r²SCAN+U", "program": "our DFT code", "energy_above_hull_meV_per_atom": 19, "magnetic_order": "antiferromagnetic"}, "notes_on_the_results": {"notes": ["The remaining notes are on the crystal's structure and ground state.", "The crystal's structure is within 0.1 Å of space group R3.", "The crystal's relaxation began in space group R3 with 36 atoms in the primitive cell, and didn't keep that symmetry.", "The electrons with a U may settle in several states, and this is the lowest that a search found in this cell."]}, "run_times": {"this_property": ["Our DFT code, r²SCAN+U single point with density of states (72 atoms, 48 k-points, 256-point k-mesh for the density of states, spin-polarised): 64 min on 16 vCPUs (AMD EPYC)."]}}